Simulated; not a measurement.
{"material": "amorphous Al₀.₉Nb₀.₁O₁.₆ on 4H-SiC", "family": "amorphous insulators on GaN and silicon carbide", "design": {"channel": "4H-SiC", "host": "Al", "guest": "Nb", "share": 0.1, "nitrogen": 0}, "what": "one cell of amorphous Al₀.₉Nb₀.₁O₁.₆", "formula": "Al41Nb5O74", "method": "Quenched from the melt with the learned potential PET-MAD, which also gave the vibrations, and relaxed with its cell in r²SCAN (our DFT code). The gap with vibrations is from one snapshot, so its difference from the gap at rest is noisy. A gap is at Γ. It passes over one filled level for every 20 anions, and up to as many empty ones that are spread over fewer than ten atoms. Our DFT code is version 0.2.0, and VASP is version 6.6.1, in our patched build r10. PET-MAD gives forces in two ways, as the gradient of its energy and by a quicker direct prediction, which needn't agree with it. This cell was quenched with the gradient, and the glasses in the method's own check against measurements with the direct forces. The optical permittivity is from r²SCAN in VASP.", "check_against_measurements": {"summary": "Barriers for holes were compared with 18 photoemission values from three groups, mostly of simple oxides on GaN. A change of insulator within one group's values was 0.63 eV off, against 1.03 eV for predicting no change, but among the metal oxides alone it was hardly better than predicting no change. Barriers for electrons failed the same check (1.6 eV off, no better than no change), and oxynitrides, the interface's own dipole and the other properties are unchecked.", "properties": {"barrier for holes": {"bar": "missed, with an error in a change of 0.63 eV, where 0.5 was allowed and predicting no change gives 1.03", "least_change_taken_as_resolved": "0.65 eV"}}, "failed": {"barrier for electrons": "an error in a change of 1.63 eV, against a bar of 0.50 and 1.60 for predicting no change"}}, "known_limit": "Against 12 measured cases on GaN and SiC, ten of this method's conduction edges were within about 0.8 eV, as often high as low. MgO's was about 3 eV too low, and that of an oxide of Al and Ti 1.5 eV too high. So a change in the barrier for electrons between insulators was no better than predicting none.", "caveats": ["By our own rule, a cell is partly crystallised if its cations' strongest Bragg peak is over half a perfect crystal's. Glassy ones have 0.15 to 0.4 of it, and some lie between.", "The hybrid's gaps of these glasses can miss those of real films by about 2 eV either way. Silica's is 9.9 eV against a measured 8.9 (Afanas'ev and Stesmans, 2000), and MgO's barriers on GaN are 2.3 eV for holes and 0.1 for electrons, against a measured 1.2 and 2.8 (Supardan and colleagues, 2019)."], "quench_ps": 14.7, "partly_crystallised": false, "density_g_cm3": 3.264, "optical_permittivity_zz": 2.971, "gap_ev": {"r2scan": 4.239, "hse06": 5.426, "dielectric_dependent_pbe0": 7.075, "dielectric_dependent_pbe0_with_vibrations": 7.217}, "cations": {"Al": {"anions_around": 4.512, "median_bond_angstrom": 1.803}, "Nb": {"anions_around": 5.8, "median_bond_angstrom": 2.011}}, "largest_force_left_ev_angstrom": 0.044, "structure_from_learned_potential": {"lattice_angstrom": [[11.221, 0.0, 0.0], [0.0, 11.221, 0.0], [0.0, 0.0, 11.221]], "sites_fractional": [["O", 0.8218, 0.7523, 0.7958], ["Al", 0.2622, 0.5431, 0.8839], ["Al", 0.0803, 0.9854, 0.812], ["Al", 0.2129, 0.9427, 0.4022], ["Nb", 0.6756, 0.9875, 0.497], ["O", 0.4064, 0.5652, 0.4227], ["O", 0.5202, 0.9965, 0.6212], ["O", 0.7678, 0.899, 0.0036], ["O", 0.15, 0.0383, 0.3031], ["Al", 0.8034, 0.8964, 0.7272], ["O", 0.7881, 0.5512, 0.5915], ["Al", 0.948, 0.3515, 0.1852], ["O", 0.6931, 0.5208, 0.3515], ["O", 0.368, 0.2178, 0.3888], ["Al", 0.2813, 0.1341, 0.7687], ["Al", 0.771, 0.9475, 0.1655], ["O", 0.3995, 0.004, 0.0392], ["Al", 0.3051, 0.354, 0.6733], ["O", 0.7932, 0.086, 0.5537], ["Al", 0.2039, 0.4891, 0.1588], ["O", 0.7045, 0.0025, 0.7959], ["O", 0.7692, 0.3186, 0.4684], ["O", 0.5006, 0.5215, 0.1571], ["O", 0.0483, 0.3341, 0.9121], ["O", 0.4802, 0.2737, 0.0622], ["O", 0.8184, 0.3585, 0.096], ["Al", 0.8698, 0.2256, 0.5497], ["O", 0.4521, 0.7581, 0.0594], ["Al", 0.5599, 0.6613, 0.1191], ["O", 0.2464, 0.6426, 0.1447], ["O", 0.7811, 0.1074, 0.1052], ["O", 0.7084, 0.9604, 0.3312], ["Al", 0.5453, 0.0089, 0.7767], ["O", 0.9126, 0.8933, 0.4332], ["O", 0.0705, 0.0159, 0.987], ["O", 0.5375, 0.8627, 0.438], ["O", 0.2187, 0.4869, 0.7397], ["O", 0.6878, 0.6485, 0.0315], ["Al", 0.534, 0.5435, 0.326], ["Al", 0.05, 0.8725, 0.1015], ["O", 0.3283, 0.1961, 0.625], ["O", 0.1249, 0.9249, 0.5396], ["Nb", 0.6655, 0.2516, 0.0876], ["Al", 0.4169, 0.1328, 0.51], ["Al", 0.9183, 0.7893, 0.3205], ["O", 0.7208, 0.865, 0.598], ["Al", 0.2014, 0.302, 0.9485], ["Al", 0.0827, 0.4357, 0.403], ["Al", 0.239, 0.0127, 0.0002], ["O", 0.4396, 0.6539, 0.6892], ["O", 0.8926, 0.5847, 0.0607], ["O", 0.0531, 0.776, 0.2353], ["O", 0.4412, 0.1176, 0.8231], ["Al", 0.0751, 0.1672, 0.3335], ["O", 0.4314, 0.5071, 0.8955], ["O", 0.2455, 0.9925, 0.8393], ["Al", 0.9977, 0.4855, 0.9758], ["Al", 0.2975, 0.7452, 0.0419], ["O", 0.9398, 0.4104, 0.3286], ["O", 0.6517, 0.5569, 0.7843], ["O", 0.9927, 0.6163, 0.7309], ["O", 0.2534, 0.4282, 0.5304], ["Al", 0.3493, 0.5685, 0.5706], ["Al", 0.4265, 0.893, 0.5396], ["O", 0.8883, 0.1373, 0.9191], ["Al", 0.7629, 0.5, 0.0168], ["Al", 0.7531, 0.0465, 0.9422], ["O", 0.0137, 0.474, 0.5354], ["O", 0.1579, 0.5439, 0.3184], ["O", 0.9012, 0.2758, 0.6899], ["O", 0.2816, 0.288, 0.8155], ["Nb", 0.8092, 0.5893, 0.7497], ["O", 0.9371, 0.968, 0.1617], ["Al", 0.1823, 0.6977, 0.2847], ["O", 0.1079, 0.5891, 0.9257], ["Al", 0.5127, 0.8994, 0.0222], ["Al", 0.9748, 0.9898, 0.5351], ["O", 0.5173, 0.3861, 0.3779], ["Nb", 0.8323, 0.508, 0.4323], ["O", 0.2094, 0.869, 0.0699], ["O", 0.3331, 0.8469, 0.6569], ["O", 0.5687, 0.6957, 0.2714], ["Al", 0.6312, 0.2792, 0.4], ["O", 0.0614, 0.434, 0.1169], ["Al", 0.0339, 0.7133, 0.8561], ["Al", 0.4691, 0.4287, 0.0314], ["O", 0.9974, 0.2027, 0.1902], ["Al", 0.1025, 0.5446, 0.6428], ["O", 0.1504, 0.3027, 0.3636], ["Al", 0.18, 0.8094, 0.6311], ["O", 0.1025, 0.1382, 0.768], ["O", 0.5744, 0.1479, 0.4708], ["O", 0.9763, 0.7862, 0.986], ["O", 0.1058, 0.8246, 0.7721], ["Al", 0.8281, 0.7393, 0.0498], ["O", 0.6494, 0.2461, 0.2455], ["O", 0.4392, 0.4357, 0.6512], ["Al", 0.9505, 0.0999, 0.0738], ["O", 0.9889, 0.1437, 0.4708], ["O", 0.2653, 0.4361, 0.0095], ["O", 0.8559, 0.4816, 0.8774], ["O", 0.3151, 0.3974, 0.2209], ["Al", 0.9764, 0.2267, 0.8126], ["O", 0.9433, 0.9673, 0.7006], ["O", 0.2025, 0.6582, 0.5877], ["Al", 0.3976, 0.7753, 0.7837], ["O", 0.6088, 0.1161, 0.9785], ["O", 0.3438, 0.001, 0.4679], ["Al", 0.5043, 0.5267, 0.7589], ["O", 0.6336, 0.4074, 0.0008], ["O", 0.5027, 0.8739, 0.8559], ["O", 0.2595, 0.7984, 0.3708], ["Al", 0.5965, 0.845, 0.2955], ["O", 0.807, 0.79, 0.2047], ["Nb", 0.338, 0.3738, 0.3784], ["Al", 0.4357, 0.1471, 0.9812], ["O", 0.3013, 0.7039, 0.8881], ["O", 0.6007, 0.9101, 0.1519], ["O", 0.9016, 0.6477, 0.3889], ["O", 0.2648, 0.1717, 0.0082]]}, "structure_after_r2scan": {"lattice_angstrom": [[11.226, 0.029, -0.038], [0.029, 11.301, -0.11], [-0.038, -0.11, 11.047]], "sites_fractional": [["O", 0.8052, 0.7515, 0.7952], ["Al", 0.2634, 0.5419, 0.8849], ["Al", 0.08, 0.9841, 0.8096], ["Al", 0.2098, 0.9457, 0.4048], ["Nb", 0.6729, 0.994, 0.4993], ["O", 0.405, 0.5668, 0.4215], ["O", 0.516, 0.9982, 0.6194], ["O", 0.771, 0.9004, 0.0015], ["O", 0.1511, 0.0364, 0.2991], ["Al", 0.8002, 0.8947, 0.7287], ["O", 0.7884, 0.5557, 0.5875], ["Al", 0.9517, 0.35, 0.1836], ["O", 0.6951, 0.5163, 0.3443], ["O", 0.3758, 0.2148, 0.3834], ["Al", 0.2771, 0.1352, 0.7676], ["Al", 0.7736, 0.9505, 0.1659], ["O", 0.3995, 0.0059, 0.0414], ["Al", 0.2991, 0.3532, 0.6712], ["O", 0.8012, 0.0842, 0.5521], ["Al", 0.2043, 0.4911, 0.1615], ["O", 0.6998, 0.0031, 0.7947], ["O", 0.7709, 0.3188, 0.4683], ["O", 0.4985, 0.5236, 0.157], ["O", 0.0472, 0.3343, 0.9126], ["O", 0.4807, 0.2756, 0.0633], ["O", 0.8189, 0.3584, 0.097], ["Al", 0.8722, 0.2262, 0.5469], ["O", 0.452, 0.7587, 0.0616], ["Al", 0.5597, 0.6603, 0.1185], ["O", 0.2489, 0.6436, 0.1491], ["O", 0.7824, 0.108, 0.1063], ["O", 0.7138, 0.9648, 0.3333], ["Al", 0.5407, 0.0092, 0.7777], ["O", 0.9217, 0.8886, 0.436], ["O", 0.0702, 0.0135, 0.9861], ["O", 0.5403, 0.8672, 0.4329], ["O", 0.2164, 0.488, 0.7381], ["O", 0.6874, 0.6478, 0.0298], ["Al", 0.5348, 0.5443, 0.3265], ["Al", 0.0515, 0.8736, 0.1029], ["O", 0.3237, 0.1963, 0.6217], ["O", 0.1267, 0.9343, 0.5469], ["Nb", 0.6661, 0.2531, 0.088], ["Al", 0.4178, 0.1322, 0.51], ["Al", 0.9203, 0.7869, 0.3206], ["O", 0.7205, 0.8693, 0.594], ["Al", 0.1996, 0.303, 0.951], ["Al", 0.0899, 0.4331, 0.4086], ["Al", 0.2389, 0.0129, 0.0002], ["O", 0.4376, 0.6492, 0.6892], ["O", 0.8924, 0.5855, 0.0639], ["O", 0.0548, 0.775, 0.2345], ["O", 0.4379, 0.1193, 0.8236], ["Al", 0.0777, 0.1659, 0.3308], ["O", 0.4304, 0.505, 0.8941], ["O", 0.2454, 0.9933, 0.8366], ["Al", 0.9972, 0.4873, 0.9758], ["Al", 0.2976, 0.7449, 0.0453], ["O", 0.945, 0.406, 0.3308], ["O", 0.6503, 0.5464, 0.7809], ["O", 0.9889, 0.6214, 0.7354], ["O", 0.2485, 0.4279, 0.5239], ["Al", 0.345, 0.568, 0.5694], ["Al", 0.4253, 0.8919, 0.5325], ["O", 0.8874, 0.1369, 0.9182], ["Al", 0.7633, 0.4993, 0.0174], ["Al", 0.7524, 0.0466, 0.9424], ["O", 0.0124, 0.4743, 0.5379], ["O", 0.1556, 0.5442, 0.3199], ["O", 0.9015, 0.276, 0.69], ["O", 0.276, 0.2891, 0.8144], ["Nb", 0.8051, 0.59, 0.7504], ["O", 0.9384, 0.9688, 0.1634], ["Al", 0.1815, 0.6966, 0.2904], ["O", 0.1101, 0.5883, 0.9289], ["Al", 0.51, 0.8986, 0.0246], ["Al", 0.972, 0.993, 0.5382], ["O", 0.5197, 0.389, 0.3829], ["Nb", 0.8348, 0.5075, 0.4276], ["O", 0.2106, 0.8698, 0.07], ["O", 0.3357, 0.8426, 0.6515], ["O", 0.574, 0.6949, 0.2732], ["Al", 0.6316, 0.2817, 0.4037], ["O", 0.0627, 0.4345, 0.1173], ["Al", 0.0424, 0.7137, 0.8595], ["Al", 0.4678, 0.4283, 0.0307], ["O", 0.0005, 0.2022, 0.1869], ["Al", 0.098, 0.5489, 0.6465], ["O", 0.154, 0.3, 0.3597], ["Al", 0.1808, 0.8105, 0.6269], ["O", 0.1001, 0.136, 0.7668], ["O", 0.5768, 0.1532, 0.478], ["O", 0.9761, 0.7848, 0.9867], ["O", 0.1091, 0.8234, 0.7719], ["Al", 0.8274, 0.7389, 0.0488], ["O", 0.6485, 0.2458, 0.2474], ["O", 0.4333, 0.4321, 0.6464], ["Al", 0.9504, 0.0975, 0.0726], ["O", 0.9922, 0.1445, 0.4688], ["O", 0.2666, 0.4367, 0.0103], ["O", 0.8561, 0.4818, 0.877], ["O", 0.3168, 0.3976, 0.2198], ["Al", 0.9754, 0.2255, 0.8134], ["O", 0.941, 0.9636, 0.7053], ["O", 0.1984, 0.6574, 0.5878], ["Al", 0.3962, 0.773, 0.7823], ["O", 0.6085, 0.118, 0.9792], ["O", 0.3445, 0.0022, 0.4636], ["Al", 0.5024, 0.5215, 0.7556], ["O", 0.6333, 0.4071, 0.0019], ["O", 0.4997, 0.8742, 0.8556], ["O", 0.2541, 0.7984, 0.3831], ["Al", 0.6094, 0.8426, 0.2944], ["O", 0.8051, 0.7927, 0.2061], ["Nb", 0.3418, 0.3694, 0.3772], ["Al", 0.4338, 0.1478, 0.9842], ["O", 0.301, 0.7025, 0.8885], ["O", 0.6036, 0.9101, 0.1516], ["O", 0.9023, 0.6457, 0.3837], ["O", 0.2633, 0.1725, 0.0088]]}, "run_times": ["r²SCAN and HSE06 on the channel's crystal in our DFT code (8 atoms): 8 s on 16 vCPUs (Intel Xeon).", "melt and quench of the insulator on the channel with PET-MAD, 10 runs (289 atoms): 871 to 1,598 s each on 16 vCPUs (AMD EPYC, Intel Xeon).", "r²SCAN relaxation of the stack in our DFT code, 10 runs (385 atoms): 199 to 617 s each on 16 vCPUs (AMD EPYC, Intel Xeon).", "melt, quench and vibrations of the glass with PET-MAD, on its energy's gradient, 6 runs (120 atoms): 4,209 to 6,207 s each on 4 vCPUs (AMD EPYC).", "r²SCAN relaxation of the glass in our DFT code, 6 runs (120 atoms): 85 to 287 s each on 16 vCPUs (AMD EPYC, Intel Xeon).", "levels of the glass in our DFT code, once with HSE06 and twice with dielectric-dependent PBE0, 6 runs (120 atoms): 135 to 245 s each on 16 vCPUs (AMD EPYC)."]}